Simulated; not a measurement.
{"title": "H(g) + Cl* → HCl(g), at a surface Si atom that is rebonded to a step on Cl-covered Si(001)-2×1 with rebonded SB steps", "sort": "abstraction by a radical", "process": "epitaxy on Si from the vapour, or its doping, pretreatment or contamination", "equation": "H(g) + Cl* → HCl(g)", "surface": "Cl-covered Si(001)-2×1 with rebonded SB steps: a strip of the top layer, three dimers long, that repeats every eight surface spacings. The steps cross its dimer rows, and the lower terrace's first atoms are bonded to their edges. Each dangling bond bears Cl. The site is a surface Si atom that is rebonded to a step. In the equation, * marks a group on the surface.", "molecules": ["atomic hydrogen"], "series": [{"series": "abstraction by a radical, as the face changes (reaction: H(g) + Cl* → HCl(g); crystal: Si; cover of the other sites: Cl)", "what_changes": "the face", "here": "(001)-2×1 with rebonded SB steps, at a surface Si atom that is rebonded to a step"}, {"series": "abstraction by a radical, as the reaction changes (crystal: Si; face: (001)-2×1 with rebonded SB steps; cover of the other sites: Cl; at a surface Si atom that is rebonded to a step)", "what_changes": "the reaction", "here": "H(g) + Cl* → HCl(g)"}], "method": {"slab": "The slab has 7 atomic layers, and was built at the bulk's r²SCAN+rVV10 lattice constants. Its lowest two layers are held, as is the underside's ending of H. The top's reconstruction and cover were chosen, and weren't tested against others. For this record DFT relaxed all but the 128 held atoms of the slab's 296 (Si₂₀₄H₆₄Cl₂₈), in a periodic cell of 15.37 by 30.75 Å at 90° (4.73 nm²) that is 25 Å high.", "dft": "Plane-wave PAW DFT in our DFT code, with a cutoff of 510 eV (around which the plane waves fade out), the single k-point (0.25, 0.25), Gaussian smearing of 0.02 eV and a dipole correction. Each gas is one molecule in a box, at the same cutoff. Structures were converged on r²SCAN+rVV10's own forces, to 0.03 eV/Å unless a doubt says otherwise, by our optimiser, in which a learned potential only chooses the next point. Each energy is then a single point with a search for lower electronic states, magnetic ones included. The values in HSE06-D3(BJ), rev-vdW-DF2 and RPBE are such single points on r²SCAN+rVV10's structures, and not those methods' own minima or saddles. RPBE has no dispersion term, so can put a state that dispersion binds, as it does a large adsorbed molecule, far too high.", "search": "Paths were searched with the potential PET-MAD (PET-MAD-S 1.6, learned from r²SCAN without spin), with D3(BJ) added. From 1 choice of reacting atoms it relaxed 80 poses with the bonds half made, tried to climb from 16 of them to saddles, and drove the bonds from 10 other starts, and found 10 paths, repeats included. One of the lowest paths was then tried in DFT. Each saddle has a negative curvature in DFT, and was followed down on both sides. A lower path, or another reaction altogether, may exist. Any barrier between the gas and the path's start wasn't searched for in DFT.", "clusters": "A value “on a cluster” is the slab's in HSE06-D3(BJ), plus the named method's less HSE06-D3(BJ)'s on H10ClSi4, which is cut from each structure around the reacting atoms, with H on its 9 cut bonds. A gas is its own cluster. Those runs are our DFT code's, all-electron and scalar-relativistic, with the functionals in x2c-TZVPPall with added diffuse functions, and with no counterpoise correction. CCSD(T) is on restricted Hartree–Fock orbitals, with a frozen core and frozen natural orbitals, in x2c-TZVPPall, and MP2 adds the step to x2c-QZVPPall with diffuse functions, without extrapolating. Whatever the cluster leaves out, such as most of a molecule's binding by dispersion, stays the hybrid's. As a test of the cut, the change from r²SCAN+rVV10 to HSE06-D3(BJ) in the barrier differs by 0.01 eV between cluster and slab, or 2% of that value.", "zero_point_terms": "They are harmonic, from the vibrations of 6 atoms at and around the reacting bonds, with all the others held. Each is for r²SCAN+rVV10's own states, and needn't suit a method whose value is between others."}, "known_errors": ["This sort of step missed our check against measurements. Against 3 measured activation energies for an H atom to take hydrogen from silicon or diamond, with zero-point terms added and the lowest of our mechanisms for each, r²SCAN+rVV10 was off by 0.15 eV on average (131% of their mean size), and too low in each. Most of that error is diamond's, as silicon has almost no barrier.", "In 94 random steps of this kind, a second search with two to four times the tries found a path more than 0.1 eV lower, or one with no barrier, in 6, where barriers averaged 1.0 eV. Six slower ones hadn't ended, and neither search can find a mechanism that wasn't among its routes.", "On our structures, mostly of non-metals, VASP's single points repeated 133 of r²SCAN+rVV10's barriers to 0.008 eV on average (1% of their mean size), and 159 reaction energies to 0.012 eV (1%). A finer k-mesh moved such values by under 0.01 eV on average (under 1%), and by 0.17 eV at most.", "Energies are electronic ones, extrapolated to no smearing, with no zero-point, thermal or entropy terms and no spin–orbit coupling. They hold for this slab and coverage, and the slab's size wasn't varied for this case."], "reacting_bonds": {"site_and_mechanism": "the radical bonds to the Cl atom", "bonds_to_form": ["H297–Cl295"], "bonds_to_break": ["Si23–Cl295"]}, "outcome": "One saddle was found on the path.", "values": [{"quantity": "barrier", "definition": "The energy of the saddle less that of intermediate 1.", "eV": {"r²SCAN+rVV10": 0.24, "CCSD(T) on a cluster": 0.53, "HSE06-D3(BJ)": 0.37, "rev-vdW-DF2": 0.13, "RPBE": 0.21, "ωB97M-V on a cluster": 0.53}, "agreement": "The slab's 3 methods with dispersion span 0.24 eV, or 100% of r²SCAN+rVV10's value.", "zero_point_term_to_add_eV": {"r²SCAN+rVV10": 0.0}}, {"quantity": "saddle's energy from the gas", "definition": "The energy of the saddle less that of the reactants apart. It's negative where the saddle lies below the gas's level.", "eV": {"r²SCAN+rVV10": 0.18, "CCSD(T) on a cluster": 0.5, "HSE06-D3(BJ)": 0.34, "rev-vdW-DF2": 0.08, "RPBE": 0.26, "ωB97M-V on a cluster": 0.53}, "agreement": "The slab's 3 methods with dispersion agree on the sign, and span 0.26 eV, or 144% of r²SCAN+rVV10's value. RPBE, without dispersion, has the same sign as r²SCAN+rVV10.", "zero_point_term_to_add_eV": {"r²SCAN+rVV10": 0.02}}, {"quantity": "reverse barrier", "definition": "The energy of the saddle less that of the path's end.", "eV": {"r²SCAN+rVV10": 0.69, "CCSD(T) on a cluster": 1.02, "HSE06-D3(BJ)": 0.84, "rev-vdW-DF2": 0.7, "RPBE": 0.87, "ωB97M-V on a cluster": 0.97}, "agreement": "The slab's 3 methods with dispersion span 0.15 eV, or 22% of r²SCAN+rVV10's value.", "zero_point_term_to_add_eV": {"r²SCAN+rVV10": -0.13}}, {"quantity": "largest rise", "definition": "Each method's own largest rise from one state to a later one, between the reactants and the products, among the states that it calculated. In r²SCAN+rVV10 it's from intermediate 1 to the saddle.", "eV": {"r²SCAN+rVV10": 0.24, "CCSD(T) on a cluster": 0.53, "HSE06-D3(BJ)": 0.37, "rev-vdW-DF2": 0.14, "RPBE": 0.26, "ωB97M-V on a cluster": 0.53}, "agreement": "The slab's 3 methods with dispersion span 0.23 eV, or 96% of r²SCAN+rVV10's value.", "zero_point_term_to_add_eV": {"r²SCAN+rVV10": 0.0}}, {"quantity": "adsorption energy", "definition": "The energy of intermediate 1 less that of the reactants apart. It's negative where the gas binds, before it reacts. Only places near the reacting sites were searched.", "eV": {"r²SCAN+rVV10": -0.06, "CCSD(T) on a cluster": -0.03, "HSE06-D3(BJ)": -0.03, "rev-vdW-DF2": -0.06, "RPBE": 0.05, "ωB97M-V on a cluster": 0.0}, "agreement": "The slab's 3 methods with dispersion agree on the sign, and span 0.03 eV. RPBE, without dispersion, has the opposite sign to r²SCAN+rVV10.", "zero_point_term_to_add_eV": {"r²SCAN+rVV10": 0.02}}, {"quantity": "reaction energy", "definition": "The energy of the products apart less that of the reactants apart. It's negative where the step releases energy. The surface after was relaxed from this path's end, and may not be in its lowest form.", "eV": {"r²SCAN+rVV10": -0.37, "CCSD(T) on a cluster": -0.38, "HSE06-D3(BJ)": -0.33, "rev-vdW-DF2": -0.49, "RPBE": -0.67, "ωB97M-V on a cluster": -0.3}, "agreement": "The slab's 3 methods with dispersion agree on the sign, and span 0.16 eV, or 43% of r²SCAN+rVV10's value. RPBE, without dispersion, has the same sign as r²SCAN+rVV10.", "zero_point_term_to_add_eV": {"r²SCAN+rVV10": 0.14}}, {"quantity": "reaction energy before anything leaves", "definition": "The energy of the path's end less that of the reactants apart.", "eV": {"r²SCAN+rVV10": -0.5, "CCSD(T) on a cluster": -0.52, "HSE06-D3(BJ)": -0.5, "rev-vdW-DF2": -0.63, "RPBE": -0.61, "ωB97M-V on a cluster": -0.44}, "agreement": "The slab's 3 methods with dispersion agree on the sign, and span 0.13 eV, or 26% of r²SCAN+rVV10's value. RPBE, without dispersion, has the same sign as r²SCAN+rVV10.", "zero_point_term_to_add_eV": {"r²SCAN+rVV10": 0.15}}, {"quantity": "desorption energy of what leaves", "definition": "The energy of the products apart less that of the path's end. It includes the surface's relaxation afterwards, and no barrier to it was searched for.", "eV": {"r²SCAN+rVV10": 0.13, "CCSD(T) on a cluster": 0.14, "HSE06-D3(BJ)": 0.17, "rev-vdW-DF2": 0.14, "RPBE": -0.06, "ωB97M-V on a cluster": 0.14}, "agreement": "The slab's 3 methods with dispersion agree on the sign, and span 0.04 eV, or 31% of r²SCAN+rVV10's value. RPBE, without dispersion, has the opposite sign to r²SCAN+rVV10.", "zero_point_term_to_add_eV": {"r²SCAN+rVV10": -0.01}}], "rate_constants": {"about": "log₁₀ of rates in s⁻¹ over one saddle at one site, by harmonic transition-state theory. Each takes its method's energies, and r²SCAN+rVV10's quantum vibrations of the atoms that the zero-point terms cover, with those under 50 cm⁻¹ raised to that. The spread is that of the methods with dispersion. It isn't the whole error, since tunnelling, other paths, anharmonic motion and the other atoms' entropy are left out. None is given where a barrier is too low for the theory, or from a molecule that the method binds by under 3kT. They haven't been checked against measurements, and aren't rates of growth or etching.", "tables": [{"of": "From the gas over the saddle. It's for a free site and an ideal gas at 1 Torr, and holds while adsorbed molecules mostly desorb again. None is given where they would mostly fill the site.", "rates": [{"celsius": 400, "log10_per_second": {"r²SCAN+rVV10": 4.5, "CCSD(T) on a cluster": 2.1, "HSE06-D3(BJ)": 3.3, "rev-vdW-DF2": 5.2, "RPBE": 3.9, "ωB97M-V on a cluster": 1.9}, "spread_in_decades": 3.3}, {"celsius": 600, "log10_per_second": {"r²SCAN+rVV10": 4.8, "CCSD(T) on a cluster": 3.0, "HSE06-D3(BJ)": 4.0, "rev-vdW-DF2": 5.4, "RPBE": 4.4, "ωB97M-V on a cluster": 2.8}, "spread_in_decades": 2.6}, {"celsius": 800, "log10_per_second": {"r²SCAN+rVV10": 5.1, "CCSD(T) on a cluster": 3.6, "HSE06-D3(BJ)": 4.4, "rev-vdW-DF2": null, "RPBE": 4.7, "ωB97M-V on a cluster": 3.5}}, {"celsius": 1000, "log10_per_second": {"r²SCAN+rVV10": 5.2, "CCSD(T) on a cluster": 4.0, "HSE06-D3(BJ)": 4.6, "rev-vdW-DF2": null, "RPBE": 4.9, "ωB97M-V on a cluster": 3.9}}]}]}, "notes": ["Where two minima follow each other on the path, the saddle between them wasn't located. They can differ in conformation or in bonding.", "In the potential, 10 of the 10 paths that were found reached the product with no saddle."], "states": {"about": "All of these are r²SCAN+rVV10's, unless a key names another method. An atom's number is its place in the cell, and a bonded neighbour is any atom within about 1.3 times the sum of the covalent radii, which at a saddle can be a mere contact. Energies count from the surface before the step, with any arriving gas far away. An imaginary wavenumber is from DFT's curvature along a direction that the optimiser's model gave, so its size is a lower limit. Stiff vibrations are the harmonic ones above 1300 cm⁻¹, of the atoms around the reacting bonds alone. Bader's charges are left out where their basins were doubtful, and on a slab with covalent bonds between like atoms, where their signs can mislead. Löwdin's are on another scale, and are too positive by the electrons that their orbitals miss, as their mean shows. Atoms' moments are Hirshfeld's. A slab's gap and edges are those of the whole thin slab at its k-points, surface states and underside included, so they aren't the material's own. Those points omit Γ, so they can overstate even the slab's gap, and serve only to compare states. Where a molecule has no bound empty level, its LUMO is a state of its box. The dipole is the whole cell's, and is positive where its positive end is on top.", "in_order": [{"state": "the surface before the step", "is": "a minimum", "lengths_Å": {"Si23–Cl295": 2.06}, "bonded_neighbours_Å": {"Si23": "Cl295 2.06, Si55 2.39, Si54 2.40, Si27 2.51", "Cl295": "Si23 2.06"}, "loewdin_charges_e": {"Si23": 0.4, "Cl295": -0.2, "mean of all atoms": 0.04}, "gap_eV": {"r²SCAN+rVV10": 1.31, "HSE06-D3(BJ)": 1.76}, "band_edges_from_the_vacuum_eV": {"r²SCAN+rVV10": {"highest_filled": -6.2, "lowest_empty": -4.89}, "HSE06-D3(BJ)": {"highest_filled": -6.53, "lowest_empty": -4.76}}, "dipole_e_Å": -2.15}, {"state": "the arriving gas", "is": "an atom of H", "bonded_neighbours_Å": {"H297": "none"}, "loewdin_charges_e": {"H297": 0.0, "mean of all atoms": 0.0}, "moments_muB": {"molecule": 1.0, "H297": 1.0}}, {"state": "the path's start", "is": "a minimum", "energy_eV": -0.03, "lengths_Å": {"H297–Cl295": 2.98, "Si23–Cl295": 2.07}}, {"state": "intermediate 1", "is": "a minimum", "energy_eV": -0.06, "lengths_Å": {"H297–Cl295": 3.12, "Si23–Cl295": 2.06}, "bonded_neighbours_Å": {"Si23": "Cl295 2.06, Si55 2.39, Si54 2.40, Si27 2.51", "Cl295": "Si23 2.06", "H297": "none"}, "loewdin_charges_e": {"Si23": 0.4, "Cl295": -0.2, "H297": 0.0, "mean of all atoms": 0.04}, "moments_muB": {"cell": 1.0, "H297": 0.93}, "gap_eV": {"r²SCAN+rVV10": 1.31, "HSE06-D3(BJ)": 1.76}, "dipole_e_Å": -2.17}, {"state": "the saddle", "is": "a saddle", "energy_eV": 0.18, "lengths_Å": {"H297–Cl295": 1.68, "Si23–Cl295": 2.21}, "angles_deg": {"Si23–Cl295–H297": 171}, "imaginary_wavenumber_per_cm": 667, "bonded_neighbours_Å": {"Si23": "Cl295 2.21, Si55 2.38, Si54 2.39, Si27 2.51", "Cl295": "H297 1.68, Si23 2.21", "H297": "Cl295 1.68"}, "loewdin_charges_e": {"Si23": 0.29, "Cl295": -0.15, "H297": 0.05, "mean of all atoms": 0.04}, "moments_muB": {"cell": 1.0, "H297": 0.52, "Si23": 0.18, "Cl295": 0.15}, "gap_eV": {"r²SCAN+rVV10": 1.14, "HSE06-D3(BJ)": 1.53}, "dipole_e_Å": -2.14}, {"state": "the path's end", "is": "a minimum", "energy_eV": -0.5, "lengths_Å": {"H297–Cl295": 1.28, "Si23–Cl295": 3.55}, "stiff_vibrations_per_cm": [2936], "bonded_neighbours_Å": {"Si23": "Si55 2.37, Si54 2.38, Si27 2.49", "Cl295": "H297 1.28", "H297": "Cl295 1.28"}, "loewdin_charges_e": {"Si23": 0.08, "Cl295": -0.19, "H297": 0.28, "mean of all atoms": 0.04}, "moments_muB": {"cell": 1.0, "Si23": 0.58}, "gap_eV": {"r²SCAN+rVV10": 1.1, "HSE06-D3(BJ)": 1.48}, "dipole_e_Å": -1.96}, {"state": "the surface after the step", "is": "a minimum", "bonded_neighbours_Å": {"Si23": "Si55 2.37, Si54 2.39, Si27 2.49"}, "loewdin_charges_e": {"Si23": 0.07, "mean of all atoms": 0.04}, "moments_muB": {"cell": 1.0, "Si23": 0.61}, "gap_eV": {"r²SCAN+rVV10": 1.14, "HSE06-D3(BJ)": 1.53}, "band_edges_from_the_vacuum_eV": {"r²SCAN+rVV10": {"highest_filled": -6.03, "lowest_empty": -4.88}, "HSE06-D3(BJ)": {"highest_filled": -6.28, "lowest_empty": -4.75}}, "dipole_e_Å": -2.11}, {"state": "the leaving gas", "is": "a molecule of HCl", "lengths_Å": {"H297–Cl295": 1.28}, "stiff_vibrations_per_cm": [2972], "bonded_neighbours_Å": {"Cl295": "H297 1.28", "H297": "Cl295 1.28"}, "loewdin_charges_e": {"Cl295": -0.19, "H297": 0.28, "mean of all atoms": 0.05}, "homo_lumo_gap_eV": {"r²SCAN+rVV10": 7.77, "HSE06-D3(BJ)": 8.29}}]}, "structures": {"about": "Positions in Å of the reacting groups and the atoms that hold them, with the vacuum along +z. The slab is periodic in its plane, so two bonded atoms may be printed a cell apart. The minima and saddles are r²SCAN+rVV10's.", "the path's start": "Si23 7.71 10.63 13.74; Si27 7.74 13.13 13.58; Si54 5.77 9.87 12.55; Si55 9.61 9.85 12.52; Cl295 7.70 9.94 15.68; H297 7.71 9.97 18.66", "the saddle": "Si23 7.71 10.63 13.72; Si27 7.74 13.13 13.58; Si54 5.77 9.87 12.55; Si55 9.61 9.84 12.52; Cl295 7.70 9.80 15.77; H297 7.73 8.94 17.22", "the path's end": "Si23 7.71 10.65 13.70; Si27 7.74 13.14 13.57; Si54 5.77 9.87 12.55; Si55 9.60 9.84 12.53; Cl295 7.64 9.26 16.96; H297 7.72 8.37 17.88"}, "run_times": ["relaxations with the learned potential PET-MAD and D3(BJ) (296 atoms): 41 s on 8 vCPUs (Intel Xeon).", "search for the step's paths with the learned potential PET-MAD and D3(BJ) (297 atoms): 1,447 s on 16 vCPUs (Intel Xeon).", "r²SCAN+rVV10 relaxation in our DFT code, with the learned potential PET-MAD choosing the steps (296 atoms): 109 s on 16 vCPUs (AMD EPYC).", "a run of our DFT code that needed more memory, 2 runs (296 atoms): 153 to 160 s each on 16 vCPUs (AMD EPYC).", "r²SCAN+rVV10 single point in our DFT code, with a search for lower electronic states, 6 runs (295 to 297 atoms): 164 to 487 s each on 32 vCPUs (AMD EPYC).", "r²SCAN+rVV10 relaxation of a molecule in our DFT code, with the learned potential PET-MAD choosing the steps, 2 runs (1 to 2 atoms): 16 to 35 s each on 8 vCPUs (AMD EPYC).", "r²SCAN+rVV10 single point of a molecule in our DFT code, with a search for lower electronic states, 2 runs (1 to 2 atoms): 15 to 34 s each on 8 vCPUs (AMD EPYC).", "r²SCAN+rVV10 search for saddles and their ends in our DFT code, with the learned potential PET-MAD choosing the steps (297 atoms): 4,340 s on 32 vCPUs (AMD EPYC).", "r²SCAN+rVV10 relaxation in our DFT code, with the learned potential PET-MAD choosing the steps (295 atoms): 419 s on 32 vCPUs (AMD EPYC).", "rev-vdW-DF2 single point of a molecule in our DFT code, with a search for lower electronic states, 2 runs (1 to 2 atoms): 10 to 17 s each on 8 vCPUs (AMD EPYC).", "RPBE single point of a molecule in our DFT code, with a search for lower electronic states, 2 runs (1 to 2 atoms): 7 to 8 s each on 8 vCPUs (AMD EPYC).", "HSE06-D3(BJ) single point of a molecule in our DFT code, with a search for lower electronic states, 2 runs (1 to 2 atoms): 8 to 13 s each on 8 vCPUs (AMD EPYC).", "rev-vdW-DF2 single point in our DFT code, with a search for lower electronic states (296 atoms): 181 s on 32 vCPUs (AMD EPYC).", "RPBE single point in our DFT code, with a search for lower electronic states (296 atoms): 215 s on 16 vCPUs (AMD EPYC).", "HSE06-D3(BJ) single point in our DFT code, with a search for lower electronic states (296 atoms): 49 s on one H200.", "rev-vdW-DF2 single points on 4 structures in our DFT code, with a search for lower electronic states (297 atoms): 1,007 s on 32 vCPUs (AMD EPYC).", "RPBE single points on 4 structures in our DFT code, with a search for lower electronic states (297 atoms): 1,409 s on 32 vCPUs (Intel Xeon).", "HSE06-D3(BJ) single points on 4 structures in our DFT code, with a search for lower electronic states (297 atoms): 185 s on one H200.", "r²SCAN+rVV10 force constants by finite differences in our DFT code, 4 runs (295 to 297 atoms): 1,298 to 2,129 s each on 32 vCPUs (AMD EPYC).", "r²SCAN+rVV10 force constants by finite differences in our DFT code, 2 runs (1 to 2 atoms): 24 to 27 s each on 8 vCPUs (AMD EPYC).", "r²SCAN+rVV10 force constants by finite differences in our DFT code (296 atoms): 1,188 s on 16 vCPUs (AMD EPYC).", "single points of a molecule or a capped cluster in HSE06-D3(BJ), ωB97M-V, r²SCAN+rVV10, in a triple-zeta basis, in our DFT code, 7 runs (1 to 15 atoms): 3 to 18 s each on 8 vCPUs (AMD EPYC).", "CCSD(T) of a molecule or a capped cluster in a triple-zeta basis, with MP2 in a quadruple-zeta one, in our DFT code, 7 runs (1 to 15 atoms): 2 to 248 s each on 8 vCPUs (AMD EPYC)."]}